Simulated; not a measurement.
{"formula": "CaLaPd4", "space_group": "F-43m", "property": "electric field gradients and quadrupole couplings", "method": {"name": "r²SCAN", "program": "our DFT code", "known_error": "In our tests on 74 crystals, 83 quadrupole couplings of various elements lay typically 10% from the measured ones, and within 25% four times in five, though small ones can be far off."}, "notes": ["The gradients are for atoms at rest. Vzz is the tensor's principal value of largest size. A coupling is the size of eQVzz/h, for the isotope's tabulated quadrupole moment Q (Stone, IAEA, INDC(NDS)-0833, 2021).", "The gradient at Pd is what is left of large parts that cancel. In our repeats of gradients over 0.3 × 10²¹ V/m² that passed our other checks, our DFT code's and VASP's sizes differed by over a quarter at 3 of 36 sites of Pd and 12 of 55 of Pt."], "values": {"sites": {"Ca": {"Vzz_1e21_V_per_m2": 0.0}, "La": {"Vzz_1e21_V_per_m2": 0.0}, "Pd": {"Vzz_1e21_V_per_m2": -11.4, "asymmetry": 0.0, "Vzz_axis": "along ⟨111⟩", "isotope": "105Pd", "quadrupole_coupling_size_MHz": 182, "highest_NQR_line_MHz": 54.5}}}, "structure": {"cell": {"a": 7.755}, "sites": [["Ca", "4a", 0, 0, 0], ["La", "4c", 0.25, 0.25, 0.25], ["Pd", "16e", 0.6254, 0.6254, 0.6254]], "relaxed_in": "r²SCAN", "starting_structure": "a calculated one from the Open Quantum Materials Database"}, "ground_state": {"method": "r²SCAN", "program": "our DFT code", "energy_above_hull_meV_per_atom": 6, "magnetic_order": "none"}, "notes_on_the_results": {"notes": ["Among the atoms of Pd, Vzz lies along 4 different directions.", "By Löwdin's projections, Pd's d orbitals hold 9.34 electrons, and dxy + dx²−y² − (dxz + dyz)/2 − dz² is +0.04, with z along the axis of Vzz. These counts move charge from anions to cations, so they compare only between sites with like neighbours, and to about 0.03 electron. A positive imbalance makes Vzz more positive, but uneven p orbitals, which aren't counted, often outweigh it."]}, "run_times": {"this_property": ["Our DFT code, r²SCAN single point with electric field gradients, 2 runs (6 atoms): 21 s (12×12×12 k-mesh) and 28 s (15×15×15 k-mesh) on 4 vCPUs (AMD EPYC).", "Our DFT code, r²SCAN single point (6 atoms, 9×9×9 k-mesh): 14 s on 4 vCPUs (AMD EPYC).", "Together these used 4.2 vCPU-minutes."]}}